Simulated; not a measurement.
{"formula": "Mg6SnO8", "space_group": "Fm-3m", "property": "point defect", "of": {"defect": "Al on Mg's site"}, "method": {"name": "r²SCAN supercell at one k-point, searched from several starting structures in PBEsol, corrected for its size, and set against HSE06's band edges", "program": "VASP 6.6.1, with our DFT code for the band edges and the permittivity, and pydefect 0.10.1 for the correction"}, "notes": ["Charges from +1 to −1 were calculated, in a supercell of 90 atoms whose images lie 10.5 Å apart. There, at one mean-value k-point, away from Γ, VASP relaxed eleven defect structures with PBEsol, and then, with r²SCAN, the best at each charge that the defect held. A relaxation stops, often at its first step in the second functional, once it is predicted to gain under 4 meV more in the first or 8 meV in the second, and that gain is counted. One that runs out of steps may have up to 50 meV left. The size correction (after Kumagai and Oba) uses a static permittivity of 9.7.", "The remaining notes are on the crystal's structure and ground state.", "The gap in r²SCAN is typically 20 to 30% too narrow, by our tests."], "caution": "Some of these results are doubtful; see the notes after them.", "structure": {"cell": {"a": 8.537}, "sites": [["Mg", "24d", 0, 0.25, 0.25], ["Sn", "4a", 0, 0, 0], ["O", "8c", 0.25, 0.25, 0.25], ["O", "24e", 0.2391, 0, 0]], "relaxed_in": "r²SCAN", "starting_structure": "a guess, made by putting other elements into a known structure and scaling its cell"}, "values": {"host_band_gap_eV": 5.57, "stable_charges": [1, 0], "further_charges_may_be_stable": true, "transition_levels": [{"charges": "+1/0", "above_valence_band_eV": null, "below_conduction_band_eV": null}], "formation_energy_with_fermi_level_at_valence_band_top_eV": {"+1": -2.25, "0": null}, "formation_energy_with_fermi_level_in_mid_gap_eV": 0.54, "growth_for_these_energies": {"favours_the_defect": "most", "chemical_potentials_from_elements_at_0_K_eV": {"Al": -4.16, "Mg": -3.1}, "in_equilibrium_with": ["the phases into which the crystal would decompose, in its place", "elemental Sn", "solid MgO from the Materials Project", "solid Mg₂SnO₄ from Alexandria", "solid MgAl₂O₄ from the Materials Project"]}, "unpaired_electrons": {"+1": 0, "0": 1}}, "ground_state": {"method": "r²SCAN", "program": "our DFT code", "energy_above_hull_meV_per_atom": 64, "magnetic_order": "none"}, "notes_on_the_results": {"notes": ["The perfect crystal gains by a distortion that a defect or a carrier set off in another calculation, so it is probably unstable at 0 K, and these numbers are for the undistorted form.", "Aligned by the mean electrostatic potential, HSE06's valence-band top lies 0.78 eV below r²SCAN's, and its conduction-band bottom 0.13 eV above r²SCAN's, whose gap is 4.66 eV with the supercell's settings. These values leave out spin–orbit coupling, which hardly changes the ground state's gap. Unless it is said below, a deep level stays put while those edges move, so its depth changes by that edge's shift.", "It isn't known whether the defect can turn negative.", "At a charge of +1, it has 6 O at 1.99 Å, where Mg had 6 O at 2.14 Å. At a charge of 0 the defect has the localised electron. 33% of its orbital is on one Sn, with 54% in all on six O nearby. The Sn's 6 bonds to O, of 2.03 to 2.07 Å, lengthen by 0.11 Å.", "These energies put the crystal 64 meV per atom above its competing phases of other formulas, so it is taken as level with them, which narrows the chemical potentials' range or fixes them.", "The following capture's numbers are only for information, and aren't settled, since the energy of one of its two charges isn't. At a charge of 0 the defect can capture a hole from the valence-band top, which frees 5.30 eV. The atoms then move, by 1.2 amu^½ Å in mass-weighted distance, and give 1.29 eV to phonons, so the emission peaks at 4.01 eV. Of that relaxation, 0.41 eV is the correction for the cell's size, mostly for the ions' polarisation beyond it. The motion and its forces are only those within the cell. By the forces that set off that motion, the phonons' mean energy is 71 meV, and so the Huang–Rhys factor is 18. That makes the band 0.71 eV wide at half its height in the cold, and 0.76 eV at 300 K. The two states' parabolas cross 3.1 eV up, which is the classical barrier to capture without light. Any error in HSE06's gap passes into these energies.", "At a charge of −1 the extra electrons spread widely from each of the search's usual starting structures that settled in PBEsol, whose conduction band lies too low. So four distorted starting structures were relaxed again at a k-point where that band lies 0.90 eV higher. The lowest structure that kept those electrons localised was relaxed in r²SCAN at the usual k-point, and kept them there too.", "At a charge of 0 the electron is loosely trapped. In our tests such ones came out up to 1.1 eV deeper than in HSE06, so that charge's energy and levels aren't settled.", "These numbers aren't settled, and are only for information. With the Fermi level at the valence-band top, the formation energy came out at 3.05 eV at a charge of 0. A localised carrier's energy is from an orbital of the distorted cell without it, and moves with its band edge from r²SCAN to HSE06. Counted from the valence-band top, the runs put the level (+1/0) at 5.30 eV.", "With the Fermi level at the valence-band top, the formation energy is 9.68 eV at a charge of −1. By these runs that charge is never stable, and in a larger cell the defect may not keep it.", "O₂ is taken as no richer than at 1000 K and 1 bar, and all else is at 0 K. With the Fermi level less than 2.25 eV above the valence-band top its energy is below zero, so it would form until it had pushed the Fermi level back. No growth is in equilibrium with so unstable a crystal. Its own atoms' chemical potentials are on average 0.06 eV higher than those that are used, and one element's may be many times that, which would shift the formation energies, but not the levels.", "Only the nearest neighbours are listed, so longer bonds may be left out. HSE06 often makes so wide a gap too narrow, by a few tenths of an eV or, in the widest, by over 2 eV, so levels may lie further from one edge or both than is given, and one just inside the true gap may be missed. The edges' error also passes into the formation energies of charged states, and of those with a shallow or localised carrier."], "on_the_method": {"known_error": "Twenty donors' levels were 0.15 eV from measured ones on average, but the seven deeper than 0.1 eV were 0.4 off and the worst 1.4; formation energies were 0.5 eV off for Schottky and Frenkel pairs, nearly all in halides, and a like calculation of neutral oxygen vacancies was 0.8 eV off."}}, "run_times": {"this_property": ["Our DFT code, HSE06 single point with band energies (15 atoms, 3×3×3 k-mesh, bands at 1 k-point): 12 s on 16 vCPUs (AMD EPYC).", "Our DFT code, r²SCAN single point with band energies (15 atoms, 5×5×5 k-mesh, bands at 4 k-points): 4 s on 4 vCPUs (AMD EPYC).", "Our DFT code, r²SCAN DFPT Γ-point phonons, permittivity and Born charges with their ground state (15 atoms, 4×4×4 k-mesh, further k-points of its own for the field's response): 16 s on 16 vCPUs (AMD EPYC).", "pydefect, finite-size charge corrections, 14 runs: 2 to 3 s each on 4 vCPUs (AMD EPYC), summing to 31 s.", "Its runs, timed or not, include those on the perfect crystal, and any on an element, but not those behind its hull of competing phases."]}}